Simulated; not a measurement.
{"formula": "Rb2Al2O(BO3)2", "space_group": "P2_1/c", "property": "electric field gradients and quadrupole couplings", "method": {"name": "r²SCAN", "program": "dft", "known_error": "In our tests on 74 crystals, 83 quadrupole couplings of various elements lay typically 10% from the measured ones, and within 25% four times in five, though small ones can be far off."}, "notes": ["The gradients are for atoms at rest. Vzz is the tensor's principal value of largest size. A coupling is the size of eQVzz/h, for the isotope's tabulated quadrupole moment Q (Stone, IAEA, INDC(NDS)-0833, 2021). A site's number counts its element's sites in the structure's order.", "The remaining notes are on the crystal's structure and ground state.", "The gap in r²SCAN is typically 20 to 30% too narrow, by our tests."], "caution": "Some of these results are doubtful; see the notes after them.", "structure": {"cell": {"a": 8.862, "b": 7.586, "c": 11.869, "beta": 103.67}, "sites": [["Rb", "4e", 0.0329, 0.1407, 0.1255], ["Rb", "4e", 0.454, 0.6322, 0.8529], ["Al", "4e", 0.1858, 0.5819, 0.1347], ["Al", "4e", 0.3427, 0.1242, 0.8787], ["B", "4e", 0.1564, 0.0869, 0.4104], ["B", "4e", 0.3163, 0.615, 0.5625], ["O", "4e", 0.0066, 0.0366, 0.3615], ["O", "4e", 0.1999, 0.6912, 0.6051], ["O", "4e", 0.2323, 0.038, 0.5201], ["O", "4e", 0.2359, 0.1804, 0.3436], ["O", "4e", 0.2799, 0.0339, 0.9966], ["O", "4e", 0.3105, 0.521, 0.2636], ["O", "4e", 0.4613, 0.689, 0.5862]], "relaxed_in": "r²SCAN", "starting_structure": "a measured one from the Crystallography Open Database"}, "values": {"sites": {"Rb1": {"Vzz_1e21_V_per_m2": -3.86, "asymmetry": 0.53, "isotope": "87Rb", "quadrupole_coupling_size_MHz": 12.5, "highest_NQR_line_MHz": 6.52}, "Rb2": {"Vzz_1e21_V_per_m2": -2.78, "asymmetry": 0.59, "isotope": "87Rb", "quadrupole_coupling_size_MHz": 8.97, "highest_NQR_line_MHz": 4.73}, "Al1": {"Vzz_1e21_V_per_m2": -1.45, "asymmetry": 0.4, "Vzz_axis": "towards a neighbouring O", "isotope": "27Al", "quadrupole_coupling_size_MHz": 5.14, "highest_NQR_line_MHz": 1.5}, "Al2": {"Vzz_1e21_V_per_m2": -1.25, "asymmetry": 0.11, "Vzz_axis": "towards a neighbouring O", "isotope": "27Al", "quadrupole_coupling_size_MHz": 4.42, "highest_NQR_line_MHz": 1.32}, "B1": {"Vzz_1e21_V_per_m2": 2.72, "asymmetry": 0.03, "isotope": "11B", "quadrupole_coupling_size_MHz": 2.67, "highest_NQR_line_MHz": 1.33}, "B2": {"Vzz_1e21_V_per_m2": 2.67, "asymmetry": 0.03, "isotope": "11B", "quadrupole_coupling_size_MHz": 2.62, "highest_NQR_line_MHz": 1.31}, "O1": {"Vzz_1e21_V_per_m2": -7.44, "asymmetry": 0.92, "isotope": "17O", "quadrupole_coupling_size_MHz": 4.61, "highest_NQR_line_MHz": 1.23}, "O2": {"Vzz_1e21_V_per_m2": 6.28, "asymmetry": 0.92, "isotope": "17O", "quadrupole_coupling_size_MHz": 3.88, "highest_NQR_line_MHz": 1.04}, "O3": {"Vzz_1e21_V_per_m2": 6.6, "asymmetry": 0.89, "isotope": "17O", "quadrupole_coupling_size_MHz": 4.09, "highest_NQR_line_MHz": 1.1}, "O4": {"Vzz_1e21_V_per_m2": -7.15, "asymmetry": 0.88, "isotope": "17O", "quadrupole_coupling_size_MHz": 4.43, "highest_NQR_line_MHz": 1.19}, "O5": {"Vzz_1e21_V_per_m2": 6.35, "asymmetry": 0.88, "isotope": "17O", "quadrupole_coupling_size_MHz": 3.93, "highest_NQR_line_MHz": 1.06}, "O6": {"Vzz_1e21_V_per_m2": 3.48, "asymmetry": 0.16, "isotope": "17O", "quadrupole_coupling_size_MHz": 2.15, "highest_NQR_line_MHz": 0.642}, "O7": {"Vzz_1e21_V_per_m2": 6.79, "asymmetry": 0.87, "isotope": "17O", "quadrupole_coupling_size_MHz": 4.21, "highest_NQR_line_MHz": 1.14}}}, "ground_state": {"method": "r²SCAN", "program": "dft", "energy_above_hull_meV_per_atom": 0, "magnetic_order": "none"}, "notes_on_the_results": {"notes": ["By Löwdin's projections, Al1's p orbital along the axis of Vzz holds 0.40 electrons, and the two across it 0.41 each on average; Al2's p orbital along the axis of Vzz holds 0.40 electrons, and the two across it 0.40 each on average. These counts move charge from anions to cations, so they compare only between sites with like neighbours, and to about 0.03 electron. In our tests an imbalance of under 0.2 electron followed the gradient poorly.", "Where the asymmetry is near 1, Vzz's sign and axis say little."]}, "run_times": {"this_property": ["r²SCAN single point with electric field gradients (52 atoms, 60 k-points): 22 s on 16 vCPUs (AMD EPYC).", "r²SCAN single point (52 atoms, 60 k-points): 42 s on 16 vCPUs (AMD EPYC).", "Together these used 17 vCPU-minutes."]}}